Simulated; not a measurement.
{"formula": "YZr5Al3", "space_group": "P6_3/mcm", "property": "relaxed structure and formation energy", "method": {"name": "r²SCAN", "program": "dft", "known_error": "On alloys and other crystals with few anions or none in our tests, it missed measured formation enthalpies by 0.05 eV per atom and volumes by 1.5% on average. Its competing phases and elements may have used any of our builds. Put on one zero, their energies agreed within 0.13 meV per atom in nine of ten, but about one magnetic run in fifty ended in another state."}, "notes": ["A learned potential took the relaxation's first steps, and DFT finished it. No distortion of lower symmetry was looked for, except any that an order of spins or orbitals brings, so the crystal may be unstable against one.", "The hull is built from a list of measured and predicted phases of these elements, in the same method. Most of those were relaxed by a learned potential and then loosely by DFT, which in a few left the potential's cell as it was.", "In our tests the cohesive energies of 22 transition metals missed by 0.4 eV per atom on average, and a compound carries its elements' errors in proportion.", "The states at the Fermi level are averaged over about 0.1 eV.", "A label such as Zr1 counts that element's sites, in the structure's order.", "The formation energy is relative to hcp Y (ferromagnetic in r²SCAN, unlike the real metal; the moments lower that metal by about 40 meV per Y atom), ω-Zr (lower in r²SCAN than its usual form) and fcc Al.", "Our list of phases has no other structure of this formula, so none was compared."], "caution": "Some of these results are doubtful; see the notes after them.", "values": {"formation_energy_eV_per_atom": -0.332, "energy_above_hull_meV_per_atom": 69, "cohesive_energy_eV_per_atom": 5.15, "band_gap_eV": 0.0, "states_at_fermi_level_per_eV_per_atom": 0.75, "unenhanced_sommerfeld_coefficient_mJ_per_K2_per_mol_of_atoms": 1.78, "density_g_per_cm3": 5.42, "volume_Å3_per_atom": 21.32, "magnetic_order": "none", "list_of_orders": [{"order": "parallel spins (0.2 μB on Y)", "energy_meV_per_magnetic_atom": -3.2}, {"order": "no moments", "energy_meV_per_magnetic_atom": 0}], "dimensions_of_bonding": 3, "is_polar": false, "nearest_neighbours_Å": {"Zr–Al": 2.79, "Y–Y": 3.01, "Zr–Zr": 3.01}, "neighbours": {"Y": "2 Y at 3.01 Å, 6 Al at 3.26 Å and 6 Zr at 3.27 Å", "Zr1": "8 Zr (2 at 3.01 and 6 at 3.21 Å) and 6 Al at 3.22 Å", "Zr2": "5 Al (1 at 2.79, 2 at 2.89 and 2 at 3.01 Å), 4 Zr at 3.21 Å and 2 Y at 3.27 Å", "Al": "9 Zr at 2.79 to 3.22 Å and 2 Y at 3.26 Å"}, "lowest_mixture_of_other_formulas": [{"formula": "Zr4Al3", "space_group": "P6/mmm", "share_of_atoms": 0.622, "formation_energy_eV_per_atom": -0.512, "structure_is_from": "the Materials Project"}, {"formula": "Zr3Al", "space_group": "Pm-3m", "share_of_atoms": 0.267, "formation_energy_eV_per_atom": -0.309, "structure_is_from": "the Materials Project"}, {"formula": "Y", "share_of_atoms": 0.111}], "energy_above_that_mixture_meV_per_atom": 69}, "structure": {"cell": {"a": 8.576, "c": 6.025}, "sites": [["Y", "2b", 0, 0, 0], ["Zr", "4d", "1/3", "2/3", 0], ["Zr", "6g", 0.338, 0, 0.25], ["Al", "6g", 0.6632, 0, 0.25]], "relaxed_in": "r²SCAN", "before_relaxation": {"source": "a calculated one from the Alexandria database", "space_group": "P6_3/mcm", "cell": {"a": 8.585, "c": 6.028}, "sites": [["Y", "2b", 0, 0, 0], ["Zr", "4d", "1/3", "2/3", 0], ["Zr", "6g", 0.3376, 0, 0.25], ["Al", "6g", 0.6628, 0, 0.25]]}}, "notes_on_the_results": {"notes": ["This is the lowest state found from eight collinear starts. The list's distances and energies, per Y, are from rougher runs with fewer k-points, on the structure relaxed from parallel spins. With the two compared states relaxed and with the full k-points, the lowest of them loses its moments."]}, "run_times": {"relaxation_and_ground_state": ["The learned potential PET-MAD, first guess at the structure, which DFT may not use (18 atoms): 13 s on 4 vCPUs (Intel Xeon).", "r²SCAN single point, 6 runs (18 atoms): from 15 s (96 k-points, light settings) to 39 s (96 k-points, spin-polarised, light settings) on 4 vCPUs (Intel Xeon), summing to 3.0 min.", "r²SCAN single point, 7 runs (spin-polarised): from 8 s (18 atoms, 96 k-points, light settings) to 90 s (36 atoms, 48 k-points, light settings) on 16 vCPUs (AMD EPYC), summing to 5.0 min.", "r²SCAN relaxation, 2 runs (18 atoms, 150 k-points, spin-polarised, 4 steps): 24 to 25 s each on 16 vCPUs (AMD EPYC).", "r²SCAN single point with band energies (18 atoms, 175 k-points, bands at 78 k-points): 21 s on 16 vCPUs (Intel Xeon).", "Together these used 1.9 vCPU-hours."]}}